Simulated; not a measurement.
{"formula": "BaAl2Si2", "space_group": "I4/mmm", "property": "plasma frequency and Fermi velocity", "method": {"name": "r²SCAN", "program": "The DFT code and BoltzTraP2 26.3.1", "known_error": "In our tests on 28 metals, its plasma frequencies missed the measured ones by 13% in the median and were mostly too high, most of all in the magnets Fe and FeSn, at 1.7 and 2.6 times the measured."}, "notes": ["BoltzTraP2 interpolated the bands from 525 irreducible k-points. The sums over the Fermi surface are at 300 K, without spin–orbit coupling. The plasma frequency is Drude's, unscreened. All electrons are taken to have one mean free path λ, which isn't calculated. Correlations that make electrons heavier are left out.", "The remaining notes are on the crystal's structure and ground state.", "A real form can lie above another if it is made at high pressure or temperature. DFT can also misrank two forms, as r²SCAN puts rutile above anatase, and hcp Co above bcc."], "structure": {"cell": {"a": 4.15, "c": 13.359}, "sites": [["Ba", "2a", 0, 0, 0], ["Al", "4d", 0, 0.5, 0.25], ["Si", "4e", 0, 0, 0.3596]], "relaxed_in": "r²SCAN", "starting_structure": "a calculated one from the Materials Project"}, "values": {"plasma_frequency_eV": 2.92, "rms_fermi_velocity_1e5_m_per_s": 6.33, "resistivity_times_mean_free_path_1e-16_ohm_m2": 38.4, "lowest_plasma_frequency_eV": 2.76, "highest_plasma_frequency_eV": 3.0, "resistivity_times_mean_free_path_along_best_axis_1e-16_ohm_m2": 37.1, "resistivity_times_mean_free_path_along_worst_axis_1e-16_ohm_m2": 41.4}, "ground_state": {"method": "r²SCAN", "program": "dft", "energy_above_hull_meV_per_atom": 12, "magnetic_order": "none"}, "notes_on_the_results": {"notes": ["The plasma frequency is 3.00 eV in the ab plane and 2.76 along c, with a root mean square of 2.92.", "The resistivity times λ is 37.1 × 10⁻¹⁶ Ω m² in the ab plane and 41.4 along c, with a harmonic mean of 38.4.", "The remaining notes are on the crystal's structure and ground state.", "The crystal lies 12 meV per atom above another structure of this formula, a measured one (COD 4308097) in space group Pnma."]}, "run_times": {"this_property": ["r²SCAN single point with band energies, 4 runs (5 atoms, 400 k-points): from 9 s (bands at 87 k-points) to 18 s (bands at 320 k-points) on 4 vCPUs (AMD EPYC), summing to 53 s.", "r²SCAN single point with band energies (5 atoms, 400 k-points, bands at 525 k-points): 7 s on 16 vCPUs (AMD EPYC).", "BoltzTraP2, band interpolation and Boltzmann transport, 3 runs (5 atoms, 5 bands): from 7 s (87 irreducible k-points) to 9 s (525 irreducible k-points) on 4 vCPUs (AMD EPYC), summing to 24 s.", "Together these used 7.0 vCPU-minutes."]}}